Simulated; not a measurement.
{"material": "amorphous Al₆₃Si₃₁Ca₆ oxynitride with 49% N", "family": "silicate glasses and oxynitrides", "design": {"base": "Al", "second": "Ca", "second_percent": 6, "third": "Si", "third_percent": 31, "fourth": null, "fourth_percent": 0, "nitrogen": 49}, "nominal_atomic_percent": {"Al": 27.33, "Ca": 2.6, "N": 27.74, "O": 28.88, "Si": 13.45}, "method": "One cell of this glass, which learned potentials quenched from the melt and DFT then relaxed. One cell's values scatter about the glass's. Springs kept the hot anions from pairing. So fast a quench leaves more disorder than a real glass has, and the composition may really crystallise or unmix. VASP then calculated the cells in r²SCAN+rVV10 at one k-point, without spin. A cell counts as relaxed if no force is over 0.15 eV/Å. A learned potential proposes how the ions follow a strain or a field, and directions in which it slides are pinned. That can leave one cell's modulus a fifth too high. The moduli are Voigt's averages, an upper bound. Neighbours are counted within 1.32 times the cation's usual distance to its three nearest anions, and their means are over the cations. The mean bond length averages each kind of bond's median. The formation energy is from the elements' crystals and molecules, whose runs had their own cutoff and k-meshes, with no correction. The electrons' responses are plain r²SCAN's. The spectrum is of independent electrons on a finer mesh, with the empty bands raised by HSE06's shift. Tauc's line is fitted where α is 30,000 to 200,000 per cm, and no gap is given where it ends well below the cells' lowest transitions. The index is at 633 nm, from ε∞ in a finite field, with that spectrum's dispersion.", "check_against_measurements": {"summary": "Against measurements on dense films and bulk glasses of oxides and oxynitrides, this method's mean error, and its root-mean-square error in a change, were: density 1% low and 5% (45 cases); Young's modulus 18% low and 21% (29 cases); index 1% high and 3% (34 cases); dielectric constant κ 3% low and 37% (76 cases); Tauc gap 13% low and 23% (31 cases, and 1 with no value). Over amorphous materials of all sorts, they were 1% high and 2% for 50 bond lengths, and 1% high and 13% for 53 coordination numbers. No formation energy or thermal conductivity was compared.", "properties": {"density": {"bar": "met", "least_change_taken_as_resolved": "12%"}, "Young's modulus": {"bar": "missed, with an error in a change of 21% (23% among films), against a bar of 11% and 64% for predicting no change", "least_change_taken_as_resolved": "26%"}, "refractive index": {"bar": "missed, with an error in a change of 4.1% among films, against a bar of 3.5% and 19% for predicting no change", "least_change_taken_as_resolved": "7%"}, "dielectric constant κ": {"bar": "missed, with an error in a change of 37% (45% among films), against a bar of 15% and 90% for predicting no change", "least_change_taken_as_resolved": "57%"}, "Tauc gap": {"bar": "missed, with an error in a change of 23%, against a bar of 9% and 39% for predicting no change", "least_change_taken_as_resolved": "26%"}, "mean bond length": {"bar": "missed, with an error in a change of 2.7% among films, against a bar of 2% and 22% for predicting no change", "least_change_taken_as_resolved": "4%"}, "mean coordination number": {"bar": "missed, with an error in a change of 13% (15% among films), against a bar of 10% and 69% for predicting no change", "least_change_taken_as_resolved": "17%"}}}, "atoms_in_the_cell": {"Al": 28, "Ca": 2, "N": 28, "O": 30, "Si": 14}, "density_g_per_cm3": 2.904, "youngs_modulus_gpa": 177.934, "mean_coordination": 4.25, "mean_bond_length_angstrom": 1.844, "formation_energy_ev_per_atom": -2.175, "static_dielectric_constant": 8.317, "refractive_index": 1.819, "tauc_gap_ev": 4.867, "bulk_modulus_gpa": 122.568, "shear_modulus_gpa": 70.719, "electronic_dielectric_constant": 3.231, "hse06_gap_between_levels_at_gamma_ev": 3.756, "failures": [], "structure_from_the_learned_potential": {"cubic_cell_side_angstrom": 10.638, "positions_angstrom": {"Al": [[2.437, 9.714, 6.059], [2.465, 2.016, 10.24], [9.086, 1.989, 0.862], [4.616, 1.15, 9.108], [4.316, 9.249, 3.018], [8.307, 4.624, 10.558], [5.77, 6.047, 0.957], [2.024, 9.354, 0.657], [8.551, 9.239, 7.402], [2.511, 6.486, 1.64], [1.531, 1.522, 7.438], [6.802, 4.075, 3.11], [5.799, 2.866, 0.947], [4.221, 0.36, 0.906], [3.362, 4.064, 2.5], [8.327, 8.19, 1.385], [0.444, 7.031, 7.033], [2.754, 3.091, 4.977], [9.902, 9.768, 10.072], [8.952, 1.442, 8.283], [4.855, 1.038, 6.456], [6.699, 6.884, 8.672], [8.09, 6.783, 6.102], [6.873, 0.139, 1.993], [7.687, 1.18, 5.251], [5.337, 1.635, 3.878], [4.151, 6.243, 3.699], [6.949, 9.68, 9.578]], "Ca": [[7.82, 4.139, 7.389], [5.506, 8.641, 6.217]], "N": [[9.453, 8.047, 10.613], [6.739, 4.433, 1.057], [1.741, 8.359, 7.072], [1.269, 0.46, 6.038], [4.393, 2.118, 0.074], [10.367, 2.887, 1.924], [1.202, 3.332, 10.214], [10.465, 3.387, 4.818], [5.135, 10.172, 9.977], [0.101, 1.586, 8.458], [8.629, 10.395, 8.912], [8.921, 2.887, 9.864], [6.935, 8.622, 8.048], [3.745, 8.816, 1.252], [9.215, 8.944, 2.803], [1.125, 9.446, 2.186], [7.577, 7.899, 4.735], [1.032, 5.695, 5.968], [8.966, 10.154, 5.669], [2.24, 7.098, 3.46], [10.243, 4.229, 7.785], [10.055, 5.306, 0.368], [3.017, 4.787, 4.259], [4.175, 5.728, 1.868], [5.626, 7.238, 10.185], [5.036, 7.851, 3.931], [10.412, 0.752, 3.655], [5.105, 0.265, 2.56]], "O": [[7.288, 1.708, 1.259], [2.467, 0.485, 0.537], [9.821, 0.278, 0.912], [7.688, 5.551, 9.239], [1.858, 4.731, 1.685], [2.897, 1.427, 8.588], [0.708, 6.983, 8.904], [7.311, 9.556, 0.781], [2.942, 9.517, 4.228], [5.555, 1.768, 7.836], [7.618, 0.034, 3.594], [8.453, 4.548, 3.091], [6.903, 2.536, 4.165], [4.949, 3.084, 2.659], [9.394, 7.656, 6.986], [7.025, 7.107, 2.066], [0.099, 5.667, 3.534], [6.656, 6.233, 6.964], [1.402, 7.275, 0.582], [4.152, 2.078, 5.179], [3.23, 8.258, 9.383], [1.866, 3.117, 6.518], [0.521, 8.96, 4.745], [8.794, 5.315, 5.525], [6.04, 5.531, 3.939], [1.028, 9.459, 9.706], [2.034, 2.519, 3.421], [6.057, 0.43, 5.369], [8.172, 1.946, 6.781], [3.959, 10.209, 6.752]], "Si": [[10.294, 10.203, 2.381], [9.556, 4.736, 4.196], [10.604, 6.826, 10.481], [6.524, 7.108, 3.655], [8.372, 9.31, 4.214], [0.352, 2.382, 3.446], [1.636, 8.695, 3.577], [10.545, 3.159, 9.072], [1.534, 5.797, 4.355], [0.478, 4.107, 6.376], [10.629, 10.525, 5.171], [0.512, 4.091, 0.943], [1.777, 8.324, 8.711], [4.538, 8.531, 10.358]]}}, "structure_relaxed_by_dft": {"cubic_cell_side_angstrom": 10.63, "positions_angstrom": {"Al": [[2.436, 9.699, 6.055], [2.465, 2.02, 10.235], [9.078, 1.987, 0.86], [4.613, 1.155, 9.107], [4.316, 9.256, 3.02], [8.299, 4.619, 10.553], [5.764, 6.037, 0.951], [2.022, 9.349, 0.647], [8.538, 9.236, 7.394], [2.499, 6.454, 1.638], [1.533, 1.527, 7.43], [6.787, 4.065, 3.108], [5.797, 2.857, 0.947], [4.212, 0.343, 0.904], [3.363, 4.051, 2.502], [8.314, 8.184, 1.377], [0.437, 7.019, 7.035], [2.761, 3.084, 4.979], [9.891, 9.771, 10.067], [8.935, 1.441, 8.285], [4.861, 1.03, 6.457], [6.688, 6.88, 8.658], [8.083, 6.774, 6.106], [6.875, 0.14, 1.994], [7.688, 1.179, 5.245], [5.341, 1.634, 3.883], [4.153, 6.229, 3.692], [6.938, 9.669, 9.564]], "Ca": [[7.811, 4.138, 7.383], [5.501, 8.624, 6.207]], "N": [[9.445, 8.046, 10.603], [6.733, 4.426, 1.053], [1.743, 8.347, 7.07], [1.276, 0.46, 6.03], [4.382, 2.118, 0.08], [10.354, 2.886, 1.923], [1.199, 3.334, 10.211], [10.464, 3.392, 4.808], [5.131, 10.171, 9.963], [0.097, 1.585, 8.451], [8.616, 10.385, 8.908], [8.912, 2.888, 9.85], [6.92, 8.618, 8.031], [3.75, 8.845, 1.253], [9.197, 8.94, 2.794], [1.119, 9.433, 2.179], [7.57, 7.891, 4.739], [1.039, 5.697, 5.964], [8.96, 10.148, 5.67], [2.246, 7.092, 3.451], [10.237, 4.236, 7.782], [10.044, 5.304, 0.377], [3.02, 4.78, 4.259], [4.168, 5.716, 1.858], [5.621, 7.238, 10.175], [5.038, 7.845, 3.911], [10.408, 0.751, 3.652], [5.106, 0.275, 2.563]], "O": [[7.284, 1.708, 1.258], [2.459, 0.485, 0.527], [9.817, 0.282, 0.909], [7.684, 5.553, 9.234], [1.85, 4.714, 1.702], [2.897, 1.433, 8.578], [0.705, 6.975, 8.899], [7.299, 9.552, 0.778], [2.942, 9.505, 4.226], [5.571, 1.755, 7.839], [7.625, 0.045, 3.594], [8.435, 4.556, 3.091], [6.904, 2.536, 4.167], [4.954, 3.088, 2.662], [9.384, 7.656, 6.984], [7.024, 7.098, 2.062], [0.098, 5.673, 3.537], [6.647, 6.217, 6.958], [1.409, 7.264, 0.579], [4.159, 2.072, 5.183], [3.219, 8.261, 9.395], [1.862, 3.119, 6.514], [0.521, 8.951, 4.738], [8.793, 5.312, 5.525], [6.027, 5.524, 3.929], [1.016, 9.452, 9.699], [2.039, 2.516, 3.418], [6.061, 0.422, 5.368], [8.176, 1.947, 6.773], [3.96, 10.194, 6.746]], "Si": [[10.286, 10.196, 2.379], [9.546, 4.734, 4.189], [10.592, 6.82, 10.476], [6.524, 7.098, 3.652], [8.367, 9.302, 4.213], [0.353, 2.38, 3.44], [1.633, 8.684, 3.568], [10.539, 3.16, 9.063], [1.543, 5.792, 4.35], [0.476, 4.112, 6.371], [10.624, 10.52, 5.168], [0.505, 4.087, 0.946], [1.773, 8.319, 8.708], [4.541, 8.533, 10.355]]}}, "run_times": ["melt and quench on the learned potential PET-MAD-S 1.6 (with VASP's single points, to correct its pressure), 6 runs (99 to 102 atoms): 6,144 to 6,447 s each on 4 vCPUs (AMD EPYC).", "r²SCAN+rVV10 relaxation in VASP, 6 runs (99 to 102 atoms): 198 to 460 s each on 16 vCPUs (AMD EPYC).", "r²SCAN response to a field in VASP, 4 runs (99 to 102 atoms): 725 to 1,109 s each on 16 vCPUs (AMD EPYC).", "r²SCAN+rVV10 force constants in VASP, 4 runs (99 to 102 atoms): 398 to 531 s each on 16 vCPUs (AMD EPYC).", "r²SCAN+rVV10 elastic constants in VASP, 6 runs (99 to 102 atoms): 427 to 1,026 s each on 16 vCPUs (AMD EPYC, Intel Xeon).", "HSE06 levels in VASP, 4 runs (99 to 102 atoms): 128 to 185 s each on 16 vCPUs (AMD EPYC, Intel Xeon).", "r²SCAN optical spectrum in VASP, 4 runs (99 to 102 atoms): 364 to 415 s each on 16 vCPUs (AMD EPYC)."]}